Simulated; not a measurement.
{"formula": "Zr2MnPt3Si4", "space_group": "P-4m2", "property": "magnetic ground state among collinear orders", "method": {"name": "r²SCAN", "program": "dft", "known_error": "On metals of V to Ni other than oxides and halides in our tests, it told rightly whether a magnet has a net moment or is an antiferromagnet in 82 of 96, made strong magnets' net moments 14% too large on average, and gave moments to 13 of 22 that have no magnetic order. Its competing phases and elements may have used any of our builds. Put on one zero, their energies agreed within 0.13 meV per atom in nine of ten, but about one magnetic run in fifty ended in another state."}, "notes": ["The moments are spins alone, and a site's is that within a sphere whose radius is about 0.4 of its atom's shortest bond.", "The values with spin–orbit coupling rest on a further run, with no atom moved and the spins started along c. All the others leave it out.", "Plain r²SCAN's moments in the antiferromagnetic metals that we tested were about right where the measured ones are large, but 1 to 2 μB too high where those are about 2 μB or less. Plain r²SCAN also gives moments, small or large, to many metals that have no magnetic order."], "caution": "Some of these results are doubtful; see the notes after them.", "structure": {"cell": {"a": 3.832, "c": 10.807}, "sites": [["Zr", "2g", 0, 0.5, 0.2244], ["Mn", "1a", 0, 0, 0], ["Pt", "1b", 0.5, 0.5, 0], ["Pt", "2g", 0, 0.5, 0.6376], ["Si", "1c", 0.5, 0.5, 0.5], ["Si", "1d", 0, 0, 0.5], ["Si", "2g", 0, 0.5, 0.8563]], "relaxed_in": "r²SCAN", "starting_structure": "a calculated one from the Alexandria database"}, "values": {"magnetic_order": "antiferromagnetic", "kind_of_order_is_decided_in_this_method": true, "net_moment_μB_per_formula_unit": 0.0, "site_moments_μB": {"Zr": [0.11, -0.11, 0.0], "Mn": [3.02, -3.02]}, "with_spin_orbit": {"sizes_of_spin_moments_μB": {"Mn": 3.01}}, "without_it_on_the_same_k_points": {"sizes_of_spin_moments_μB": {"Mn": 3.01}}, "list_of_orders": [{"order": "the ground state's order (spins opposed in half of the Mn–Mn pairs at 3.84 Å and all at 10.79 Å)", "energy_meV_per_magnetic_atom": -79}, {"order": "spins opposed in half of the Mn–Mn pairs at 3.84 Å and none at 10.79 Å", "energy_meV_per_magnetic_atom": -76}, {"order": "parallel spins", "energy_meV_per_magnetic_atom": 0}, {"order": "spins opposed in none of the Mn–Mn pairs at 3.84 Å and all at 10.79 Å", "energy_meV_per_magnetic_atom": 8.3}, {"order": "spins opposed in all of the Mn–Mn pairs at 3.84 Å and all at 10.79 Å", "energy_meV_per_magnetic_atom": 120}]}, "ground_state": {"method": "r²SCAN", "program": "dft", "energy_above_hull_meV_per_atom": 32}, "notes_on_the_results": {"notes": ["By their coarse meshes of k-points, the list's energies can be several meV off.", "Spins are opposed in half of the Mn–Mn pairs at 3.83 Å and in all at 5.42 Å. The spins form alternating (101) layers, 3.6 Å apart.", "This is the lowest state found from six collinear starts. The list's distances and energies, per Mn, are from rougher runs with fewer k-points, on the structure relaxed from parallel spins. With the two compared states relaxed and with the full k-points, this state lies 85 meV per Mn below parallel spins. The list leaves out further states, from +129 up.", "In its magnetic order, a distortion shifts atoms by up to 0.02 Å, which is averaged out in the structure that is given."]}}